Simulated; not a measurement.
{"material": "amorphous Ta₆₁Ti₃₉ oxide", "family": "amorphous high-κ oxides", "design": {"base": "Ta", "second": "Ti", "second_percent": 39, "third": null, "third_percent": 0, "fourth": null, "fourth_percent": 0, "nitrogen": 0}, "nominal_atomic_percent": {"O": 69.74, "Ta": 18.46, "Ti": 11.8}, "method": "One cell of this glass, which learned potentials quenched from the melt and DFT then relaxed. One cell's values scatter about the glass's. Springs kept the hot anions from pairing. So fast a quench leaves more disorder than a real glass has, and the composition may really crystallise or unmix. VASP then calculated the cells in r²SCAN+rVV10 at one k-point, without spin. A cell counts as relaxed if no force is over 0.15 eV/Å. A learned potential proposes how the ions follow a strain or a field, and directions in which it slides are pinned. That can leave one cell's modulus a fifth too high. The moduli are Voigt's averages, an upper bound. Neighbours are counted within 1.32 times the cation's usual distance to its three nearest anions, and their means are over the cations. The mean bond length averages each kind of bond's median. The formation energy is from the elements' crystals and molecules, whose runs had their own cutoff and k-meshes, with no correction. The electrons' responses are plain r²SCAN's. The spectrum is of independent electrons on a finer mesh, with the empty bands raised by HSE06's shift. Tauc's line is fitted where α is 30,000 to 200,000 per cm, and no gap is given where it ends well below the cells' lowest transitions. The index is at 633 nm, from ε∞ in a finite field, with that spectrum's dispersion.", "check_against_measurements": {"summary": "Against measurements on dense films and bulk glasses of oxides and oxynitrides, this method's mean error, and its root-mean-square error in a change, were: density 1% low and 5% (45 cases); Young's modulus 18% low and 21% (29 cases); index 1% high and 3% (34 cases); dielectric constant κ 3% low and 37% (76 cases); Tauc gap 13% low and 23% (31 cases, and 1 with no value). Over amorphous materials of all sorts, they were 1% high and 2% for 50 bond lengths, and 1% high and 13% for 53 coordination numbers. No formation energy or thermal conductivity was compared.", "properties": {"density": {"bar": "met", "least_change_taken_as_resolved": "12%"}, "Young's modulus": {"bar": "missed, with an error in a change of 21% (23% among films), against a bar of 11% and 64% for predicting no change", "least_change_taken_as_resolved": "26%"}, "refractive index": {"bar": "missed, with an error in a change of 4.1% among films, against a bar of 3.5% and 19% for predicting no change", "least_change_taken_as_resolved": "7%"}, "dielectric constant κ": {"bar": "missed, with an error in a change of 37% (45% among films), against a bar of 15% and 90% for predicting no change", "least_change_taken_as_resolved": "57%"}, "Tauc gap": {"bar": "missed, with an error in a change of 23%, against a bar of 9% and 39% for predicting no change", "least_change_taken_as_resolved": "26%"}, "mean bond length": {"bar": "missed, with an error in a change of 2.7% among films, against a bar of 2% and 22% for predicting no change", "least_change_taken_as_resolved": "4%"}, "mean coordination number": {"bar": "missed, with an error in a change of 13% (15% among films), against a bar of 10% and 69% for predicting no change", "least_change_taken_as_resolved": "17%"}}}, "atoms_in_the_cell": {"O": 69, "Ta": 18, "Ti": 12}, "density_g_per_cm3": 6.317, "youngs_modulus_gpa": 106.797, "mean_coordination": 5.533, "mean_bond_length_angstrom": 1.938, "formation_energy_ev_per_atom": -3.125, "static_dielectric_constant": 22.822, "refractive_index": 2.204, "tauc_gap_ev": 4.348, "bulk_modulus_gpa": 87.965, "shear_modulus_gpa": 41.15, "electronic_dielectric_constant": 4.629, "hse06_gap_between_levels_at_gamma_ev": 4.293, "failures": [], "structure_from_the_learned_potential": {"cubic_cell_side_angstrom": 10.956, "positions_angstrom": {"O": [[6.806, 1.057, 6.825], [0.476, 2.243, 8.547], [8.74, 4.663, 1.291], [3.677, 6.84, 1.645], [6.832, 4.457, 6.346], [3.023, 1.01, 7.398], [5.84, 1.598, 2.585], [3.18, 4.107, 1.348], [8.516, 9.284, 0.11], [8.538, 10.775, 8.635], [6.629, 5.844, 1.65], [7.802, 5.194, 4.363], [1.509, 8.569, 0.287], [9.067, 2.015, 10.076], [0.174, 0.387, 6.764], [5.238, 10.746, 8.153], [7.475, 7.146, 6.745], [8.736, 9.946, 6.129], [6.292, 8.969, 1.84], [5.294, 4.167, 3.04], [3.343, 3.854, 4.559], [6.908, 8.812, 8.681], [9.659, 5.707, 6.209], [10.559, 3.432, 5.286], [1.66, 6.461, 7.298], [6.589, 7.437, 3.975], [8.693, 4.722, 9.702], [4.793, 8.993, 10.373], [5.041, 2.979, 7.913], [3.539, 8.474, 7.871], [9.954, 5.099, 3.327], [4.766, 1.589, 5.27], [9.005, 3.254, 7.442], [3.089, 1.743, 2.75], [10.59, 8.266, 4.511], [1.513, 1.515, 0.783], [4.954, 6.132, 6.154], [1.837, 3.647, 6.796], [6.12, 9.481, 5.75], [6.852, 3.127, 0.238], [10.287, 0.176, 3.992], [1.501, 1.808, 4.865], [10.624, 10.737, 10.852], [1.162, 3.474, 2.947], [2.125, 6.05, 10.194], [8.243, 2.426, 4.453], [0.029, 3.736, 10.926], [0.01, 8.487, 7.013], [0.151, 5.023, 8.542], [1.659, 10.508, 2.391], [1.594, 10.042, 5.042], [0.615, 5.853, 1.599], [6.7, 0.014, 10.658], [9.407, 7.205, 8.735], [2.669, 3.395, 9.59], [7.169, 7.06, 10.539], [1.572, 7.839, 2.753], [4.328, 9.721, 3.555], [10.244, 2.144, 2.384], [4.538, 1.668, 0.181], [1.099, 5.784, 4.621], [3.096, 7.785, 5.117], [6.529, 5.474, 8.796], [5.157, 4.95, 10.806], [2.618, 10.727, 9.999], [7.557, 10.55, 3.7], [3.745, 5.498, 8.073], [9.235, 7.331, 2.519], [8.191, 0.936, 1.443]], "Ta": [[10.649, 6.632, 7.443], [7.212, 10.272, 7.235], [4.49, 2.519, 3.688], [10.953, 6.851, 3.386], [2.558, 9.076, 3.866], [8.819, 3.884, 5.693], [2.96, 2.595, 0.28], [4.719, 5.288, 1.606], [10.579, 3.996, 1.744], [10.608, 9.869, 5.758], [1.499, 3.961, 4.924], [7.193, 4.963, 10.79], [8.765, 1.036, 3.297], [8.759, 0.14, 10.439], [1.391, 10.454, 0.448], [6.171, 9.28, 3.859], [10.002, 3.335, 9.144], [6.659, 8.899, 0.048]], "Ti": [[7.602, 7.13, 8.596], [3.949, 9.813, 9.05], [2.107, 4.947, 8.728], [1.975, 6.893, 0.819], [6.329, 1.521, 0.85], [1.428, 1.724, 7.048], [5.44, 4.701, 7.571], [8.22, 5.889, 2.708], [1.17, 1.469, 3.141], [4.9, 1.387, 7.097], [6.651, 6.251, 5.469], [3.353, 7.057, 6.822]]}}, "structure_relaxed_by_dft": {"cubic_cell_side_angstrom": 10.906, "positions_angstrom": {"O": [[6.805, 1.021, 6.762], [0.493, 2.2, 8.543], [8.756, 4.856, 1.254], [3.724, 6.751, 1.48], [6.775, 4.483, 6.289], [3.046, 0.86, 7.568], [5.92, 1.488, 2.65], [3.115, 3.986, 1.24], [8.393, 9.18, 0.067], [8.552, 10.626, 8.528], [6.555, 5.794, 1.656], [7.729, 5.167, 4.31], [1.699, 8.599, 0.144], [8.957, 1.95, 9.971], [0.134, 0.432, 6.782], [5.261, 10.664, 8.089], [7.465, 7.169, 6.703], [8.731, 9.857, 6.015], [6.149, 8.975, 1.774], [5.258, 4.03, 2.955], [3.39, 3.787, 4.561], [6.834, 8.764, 8.627], [9.605, 5.73, 6.159], [10.541, 3.458, 5.279], [1.648, 6.395, 7.276], [6.594, 7.383, 3.892], [8.661, 4.688, 9.653], [4.655, 9.15, 10.228], [5.026, 2.962, 7.847], [3.348, 8.586, 7.874], [9.888, 5.126, 3.337], [4.669, 1.456, 5.261], [8.944, 3.242, 7.376], [3.08, 1.685, 2.691], [0.16, 8.412, 4.375], [1.336, 1.531, 0.978], [4.918, 6.19, 6.155], [1.908, 3.577, 6.819], [6.065, 9.387, 5.695], [6.954, 3.134, 0.398], [10.263, 0.23, 3.976], [1.497, 1.829, 4.855], [10.591, 10.608, 10.767], [1.157, 3.487, 2.958], [2.058, 5.939, 10.136], [8.167, 2.408, 4.456], [10.878, 3.671, 10.87], [10.904, 8.443, 6.954], [0.135, 4.937, 8.464], [1.546, 10.418, 2.466], [1.714, 10.181, 5.19], [0.613, 5.84, 1.584], [6.678, 0.052, 10.547], [9.369, 7.163, 8.747], [2.656, 3.289, 9.555], [7.007, 7.041, 10.474], [1.684, 7.741, 2.606], [4.195, 9.578, 3.566], [10.111, 2.226, 2.449], [4.62, 1.716, 0.254], [1.133, 5.751, 4.597], [2.97, 7.731, 5.176], [6.54, 5.438, 8.723], [5.173, 4.809, 10.678], [2.661, 0.173, 10.181], [7.515, 10.433, 3.676], [3.737, 5.505, 8.093], [9.248, 7.422, 2.692], [8.226, 0.834, 1.421]], "Ta": [[10.598, 6.595, 7.432], [7.201, 10.155, 7.144], [4.475, 2.405, 3.656], [0.101, 6.81, 3.331], [2.393, 9.04, 3.937], [8.779, 3.881, 5.62], [2.904, 2.394, 0.26], [4.663, 5.133, 1.518], [10.528, 4.031, 1.733], [10.633, 9.869, 5.728], [1.547, 3.923, 4.925], [7.166, 4.963, 10.76], [8.67, 1.007, 3.288], [8.739, 0.055, 10.336], [1.383, 10.429, 0.524], [6.075, 9.206, 3.786], [9.905, 3.298, 9.092], [6.494, 8.907, 10.868]], "Ti": [[7.569, 7.094, 8.557], [3.781, 10.02, 8.923], [2.092, 4.828, 8.66], [2.025, 6.89, 0.75], [6.376, 1.508, 0.88], [1.474, 1.678, 7.107], [5.387, 4.698, 7.543], [8.161, 5.982, 2.727], [1.054, 1.478, 3.135], [4.933, 1.349, 7.06], [6.606, 6.252, 5.453], [3.31, 7.1, 6.866]]}}, "run_times": ["melt and quench on the learned potential PET-MAD-S 1.6, 6 runs (96 to 99 atoms): 4,000 to 5,630 s each on 4 vCPUs (Intel Xeon).", "r²SCAN+rVV10 relaxation in VASP, 6 runs (96 to 99 atoms): 530 to 2,783 s each on 16 vCPUs (AMD EPYC).", "r²SCAN response to a field in VASP, 4 runs (96 to 99 atoms): 1,227 to 3,271 s each on 16 vCPUs (AMD EPYC, Intel Xeon).", "r²SCAN+rVV10 force constants in VASP, 4 runs (96 to 99 atoms): 537 to 1,037 s each on 16 vCPUs (AMD EPYC, Intel Xeon).", "r²SCAN+rVV10 elastic constants in VASP, 6 runs (96 to 99 atoms): 949 to 2,565 s each on 16 vCPUs (AMD EPYC, Intel Xeon).", "HSE06 levels in VASP, 4 runs (96 to 99 atoms): 167 to 319 s each on 16 vCPUs (AMD EPYC, Intel Xeon).", "r²SCAN optical spectrum in VASP, 4 runs (96 to 99 atoms): 549 to 1,067 s each on 16 vCPUs (AMD EPYC)."]}